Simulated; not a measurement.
{"formula": "Ba6OSe3S2", "space_group": "C2/m", "property": "band gap under pressure", "method": {"name": "r²SCAN+rVV10, from cells of slightly less and more volume with the shape and atoms relaxed, at 0 K", "program": "dft", "known_error": "In our tests of r²SCAN on nine mostly stiff crystals without moments, the gap's dE/d ln V was on average 1.0 eV from the measured one and its dE/dP 7 meV per GPa, though a soft crystal's error per GPa can be many times that."}, "notes": ["The remaining notes are on the crystal's structure and ground state.", "The gap in r²SCAN+rVV10 is typically 20 to 30% too narrow, by our tests."], "structure": {"cell": {"a": 19.565, "b": 4.5, "c": 9.032, "beta": 103.54}, "sites": [["Ba", "4i", 0.1526, 0, 0.0807], ["Ba", "4i", 0.1689, 0, 0.5812], ["Ba", "4i", 0.4999, 0, 0.7749], ["O", "2a", 0, 0, 0], ["Se", "2c", 0, 0, 0.5], ["Se", "4i", 0.3305, 0, 0.1628], ["S", "4i", 0.3362, 0, 0.6701]], "relaxed_in": "r²SCAN+rVV10", "starting_structure": "a calculated one from the Alexandria database"}, "values": {"gap_slope_with_pressure_meV_per_GPa": -40.1, "gap_slope_with_log_volume_eV": 1.8, "least_direct_gap_slope_with_log_volume_eV": 1.42, "hydrostatic_bulk_modulus_GPa": 44.8}, "ground_state": {"method": "r²SCAN+rVV10", "program": "dft", "energy_above_hull_meV_per_atom": 81, "band_gap_eV": 2.21, "magnetic_order": "none"}, "notes_on_the_results": {"notes": ["With 2% less and more volume (steps of 0.02 in ln V), and the shape and atoms relaxed, the pressure changes by +0.94 and −0.86 GPa, which is a bulk modulus of 44.8 GPa. Each 1% of volume changes a by 0.33%, b by 0.34% and c by 0.33%, and the angles too.", "The r²SCAN+rVV10 gap changes by −37 meV when squeezed and by +35 meV when stretched, so dE/d ln V is 1.80 eV and dE/dP is −40.1 meV per GPa.", "The least direct gap changes by −29 meV when squeezed and by +28 meV when stretched, so its dE/d ln V is 1.42 eV and its dE/dP is −31.8 meV per GPa."]}, "run_times": {"this_property": ["r²SCAN+rVV10 relaxation in a fixed cell, 7 runs (12 atoms, 108 k-points): from 10 s (1 step) to 21 s (3 steps) on 16 vCPUs (AMD EPYC), summing to 1.9 min.", "r²SCAN+rVV10 single point with band energies, 3 runs (12 atoms, 24 k-points, bands at 34 k-points): 7 to 10 s each on 16 vCPUs (AMD EPYC), summing to 25 s.", "Together these used 38 vCPU-minutes."]}}